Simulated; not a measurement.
{"material": "amorphous Sb₂₃As₁₇P₉Se₅₁", "family": "selector and phase-change alloys", "design": {"base": "Se", "second": "P", "second_percent": 9, "third": "As", "third_percent": 17, "fourth": "Sb", "fourth_percent": 23}, "nominal_atomic_percent": {"As": 17.0, "P": 9.0, "Sb": 23.0, "Se": 51.0}, "method": "One cell of this glass, which learned potentials quenched from the melt and DFT then relaxed. One cell's values scatter about the glass's. The melts were cooled under a load, which was chosen to bring six trial glasses near their measured densities. So fast a quench leaves more disorder than a real glass has, and the composition may really crystallise or unmix. VASP then calculated the cells in r²SCAN+rVV10 at one k-point, without spin. A cell counts as relaxed if no force is over 0.15 eV/Å. A learned potential proposes how the ions follow a strain or a field, and directions in which it slides are pinned. That can leave one cell's modulus a fifth too high. The moduli are Voigt's averages, an upper bound. Neighbours are counted within 0.4 Å of the sum of their covalent radii but not across four-membered rings, and their means are over the atoms. The mean bond length averages each kind of bond's median. The formation energy is from the elements' crystals and molecules, whose runs had their own cutoff and k-meshes, with no correction. The electrons' responses are plain r²SCAN's. The spectrum is of independent electrons on a finer mesh, with the empty bands raised by HSE06's shift. Tauc's line is fitted where α is 100,000 to 400,000 per cm. The index is at 1550 nm, from that spectrum alone. The index leaves out the defects' absorption, below the Tauc gap or under 0.25 eV in r²SCAN. A nearly gapless cell's index can be a fifth from the others'.", "check_against_measurements": {"summary": "Against measurements on chalcogenide films and glasses, this method's mean error, and its root-mean-square error in a change, were: density 3% low and 4% (32 cases, and 1 with no value); Young's modulus 14% low and 20% (32 cases); index 7% high and 11% (18 cases); dielectric constant κ 4% high and 24% (8 cases, and 2 with no value); Tauc gap 22% low and 29% (27 cases). Over amorphous materials of all sorts, they were 1% high and 2% for 50 bond lengths, and 1% high and 13% for 53 coordination numbers. Between like materials the Tauc gap did no better than predicting no change. There were too few cases to judge dielectric constant κ. No formation energy or thermal conductivity was compared.", "properties": {"density": {"bar": "met", "least_change_taken_as_resolved": "10%"}, "Young's modulus": {"bar": "missed, with an error in a change of 20%, against a bar of 13% and 44% for predicting no change", "least_change_taken_as_resolved": "22%"}, "refractive index": {"bar": "missed, with an error in a change of 11%, against a bar of 3.5% and 22% for predicting no change", "least_change_taken_as_resolved": "13%"}, "mean bond length": {"bar": "missed, with an error in a change of 2.7% among films, against a bar of 2% and 22% for predicting no change", "least_change_taken_as_resolved": "4%"}, "mean coordination number": {"bar": "missed, with an error in a change of 13% (15% among films), against a bar of 10% and 69% for predicting no change", "least_change_taken_as_resolved": "17%"}}, "failed": {"Tauc gap, between like materials": "an error in a change of 29%, against a bar of 9% and 24% for predicting no change"}}, "atoms_in_the_cell": {"As": 17, "P": 9, "Sb": 24, "Se": 52}, "density_g_per_cm3": 4.9, "youngs_modulus_gpa": 22.982, "mean_coordination": 2.647, "mean_bond_length_angstrom": 2.553, "formation_energy_ev_per_atom": -0.082, "bulk_modulus_gpa": 18.319, "shear_modulus_gpa": 8.901, "failures": [], "structure_from_the_learned_potential": {"cubic_cell_side_angstrom": 14.108, "positions_angstrom": {"As": [[5.668, 11.417, 5.683], [7.085, 7.148, 9.169], [11.863, 9.943, 11.513], [13.666, 10.528, 1.853], [6.577, 9.924, 11.273], [2.967, 9.019, 1.311], [9.337, 7.171, 10.127], [11.592, 1.43, 7.241], [13.763, 1.605, 6.073], [8.153, 4.96, 12.801], [3.794, 6.309, 2.982], [0.607, 7.817, 12.153], [7.527, 4.475, 6.824], [7.963, 2.048, 7.021], [0.657, 4.391, 5.99], [5.946, 7.524, 11.352], [1.014, 1.524, 1.76]], "P": [[6.639, 4.798, 9.019], [6.421, 5.582, 0.104], [12.07, 8.618, 3.693], [7.534, 7.181, 13.121], [7.476, 5.711, 2.059], [1.795, 12.524, 13.801], [3.555, 6.383, 5.383], [1.412, 0.008, 12.328], [10.419, 9.915, 3.024]], "Sb": [[5.613, 12.999, 13.542], [10.915, 7.655, 7.979], [10.097, 12.779, 9.489], [9.933, 2.142, 5.218], [10.439, 6.597, 3.815], [10.404, 4.247, 0.164], [7.923, 0.77, 1.996], [0.568, 3.866, 9.996], [9.96, 12.326, 13.515], [13.927, 4.876, 2.112], [9.607, 10.476, 5.438], [4.381, 2.153, 11.648], [11.898, 1.676, 11.675], [4.032, 5.103, 8.536], [3.426, 9.916, 5.281], [0.168, 12.292, 5.573], [9.499, 4.522, 9.936], [6.527, 0.198, 5.688], [8.002, 1.603, 12.08], [3.049, 5.299, 13.859], [3.022, 0.766, 5.144], [2.543, 10.858, 11.762], [6.881, 10.579, 7.933], [0.572, 8.995, 8.677]], "Se": [[3.26, 13.382, 11.134], [9.957, 1.378, 9.919], [11.643, 6.293, 1.289], [9.301, 13.94, 4.072], [4.131, 4.302, 5.961], [7.178, 12.452, 1.462], [13.945, 12.728, 0.711], [5.524, 10.326, 13.376], [5.871, 1.905, 13.852], [12.845, 4.604, 4.56], [8.866, 3.97, 2.284], [12.52, 7.568, 11.132], [2.153, 3.305, 2.798], [1.455, 6.822, 5.959], [13.822, 1.42, 9.939], [5.156, 1.24, 3.686], [8.021, 13.055, 11.839], [2.075, 7.459, 10.124], [0.396, 11.059, 10.313], [12.979, 2.582, 1.284], [11.289, 10.134, 8.927], [9.922, 1.038, 0.31], [4.878, 7.775, 6.415], [11.472, 13.17, 7.224], [7.187, 10.354, 4.236], [12.468, 9.31, 5.771], [9.948, 4.716, 7.293], [7.64, 13.005, 8.169], [11.908, 12.882, 11.796], [0.558, 5.55, 13.068], [3.466, 12.823, 1.113], [0.936, 14.08, 7.316], [11.654, 11.775, 2.654], [13.392, 0.315, 4.119], [12.978, 9.256, 0.064], [9.053, 7.996, 6.128], [13.367, 4.771, 7.888], [2.757, 2.819, 8.872], [1.54, 7.602, 2.567], [4.42, 0.266, 7.236], [3.506, 7.81, 13.377], [8.556, 7.677, 2.229], [4.856, 10.469, 9.637], [2.427, 12.41, 4.203], [6.13, 5.129, 3.672], [6.309, 1.689, 10.012], [1.937, 1.9, 13.469], [2.237, 10.728, 7.48], [4.404, 4.808, 11.63], [9.692, 9.795, 12.498], [11.783, 4.428, 11.222], [4.95, 8.361, 2.578]]}}, "structure_relaxed_by_dft": {"cubic_cell_side_angstrom": 14.273, "positions_angstrom": {"As": [[6.193, 11.647, 5.797], [7.185, 7.177, 9.214], [12.014, 10.42, 12.383], [13.802, 10.959, 1.916], [6.698, 10.012, 11.241], [3.269, 9.277, 1.146], [9.471, 7.049, 10.128], [11.653, 1.204, 7.121], [13.898, 1.597, 6.103], [8.357, 5.2, 12.935], [3.851, 6.631, 2.988], [0.707, 7.674, 12.27], [7.466, 4.528, 6.784], [8.33, 2.191, 7.152], [0.703, 4.686, 6.207], [5.989, 7.618, 11.365], [0.859, 1.666, 2.322]], "P": [[6.651, 4.855, 9.018], [6.485, 5.58, 14.24], [12.246, 8.626, 3.485], [7.468, 7.321, 13.235], [7.481, 5.765, 1.979], [1.664, 12.874, 13.868], [3.568, 6.736, 5.377], [1.192, 0.033, 12.266], [10.549, 9.927, 2.965]], "Sb": [[5.578, 13.137, 13.459], [10.998, 7.479, 7.9], [10.44, 12.776, 9.649], [10.016, 1.893, 5.031], [10.584, 6.605, 3.636], [10.478, 4.26, 0.209], [7.766, 0.69, 2.081], [0.954, 3.708, 10.155], [9.702, 12.35, 14.228], [14.148, 5.115, 2.535], [10.03, 10.341, 5.493], [4.507, 2.066, 11.805], [12.263, 1.771, 11.709], [4.075, 5.235, 8.745], [3.777, 10.445, 4.994], [0.527, 12.229, 5.475], [9.365, 4.366, 10.204], [6.676, 0.105, 6.029], [8.2, 1.46, 12.343], [2.959, 5.144, 14.006], [3.16, 0.824, 5.705], [2.086, 11.04, 11.879], [7.375, 10.692, 8.039], [14.08, 8.972, 9.18]], "Se": [[3.052, 13.39, 11.116], [10.275, 1.143, 10.133], [11.83, 6.275, 1.179], [9.065, 13.856, 4.25], [4.128, 4.693, 6.082], [6.834, 12.602, 1.462], [14.226, 13.193, 0.988], [5.337, 10.492, 13.145], [6.063, 1.913, 14.006], [12.91, 4.772, 4.878], [8.812, 3.988, 2.259], [12.848, 7.629, 11.044], [1.969, 3.453, 3.388], [1.375, 7.05, 5.747], [13.93, 1.515, 9.711], [5.349, 1.233, 4.147], [8.178, 13.053, 12.144], [2.059, 7.894, 10.283], [0.072, 11.37, 10.285], [13.314, 2.983, 1.347], [11.205, 9.911, 8.733], [9.921, 0.867, 0.608], [4.796, 8.224, 6.414], [11.655, 13.109, 7.276], [7.538, 10.619, 4.198], [12.669, 9.252, 5.597], [9.837, 4.366, 7.455], [8.026, 13.11, 8.64], [11.842, 12.821, 12.782], [0.523, 5.394, 13.164], [3.451, 13.072, 0.869], [0.848, 14.087, 7.281], [11.633, 11.926, 2.572], [13.54, 0.573, 3.99], [13.704, 9.69, 14.196], [9.19, 7.872, 5.983], [13.864, 5.108, 8.266], [3.077, 2.794, 8.846], [1.834, 8.439, 2.841], [4.538, 14.04, 7.595], [3.437, 7.68, 13.558], [8.638, 7.682, 2.15], [5.184, 10.622, 9.434], [2.623, 13.03, 4.089], [6.029, 5.248, 3.558], [6.534, 1.635, 10.267], [1.507, 2.077, 13.018], [2.143, 10.711, 6.959], [4.427, 4.743, 11.792], [9.915, 9.769, 13.206], [11.746, 4.35, 11.396], [5.226, 8.477, 2.371]]}}, "run_times": ["melt and quench on a learned NEP in LAMMPS, and an anneal on PET-MAD-S 1.6, 6 runs (98 to 102 atoms): 790 to 1,196 s each on 4 vCPUs (AMD EPYC, Intel Xeon).", "r²SCAN+rVV10 relaxation in VASP, 6 runs (98 to 102 atoms): 474 to 1,208 s each on 16 vCPUs (AMD EPYC).", "r²SCAN response to a field in VASP, 3 runs (98 to 102 atoms): 988 to 2,747 s each on 16 vCPUs (AMD EPYC, Intel Xeon).", "r²SCAN+rVV10 force constants in VASP, 3 runs (98 to 102 atoms): 450 to 647 s each on 16 vCPUs (AMD EPYC).", "r²SCAN+rVV10 elastic constants in VASP, 6 runs (98 to 102 atoms): 933 to 1,231 s each on 16 vCPUs (AMD EPYC).", "HSE06 levels in VASP, 4 runs (98 to 102 atoms): 139 to 234 s each on 16 vCPUs (AMD EPYC).", "r²SCAN optical spectrum in VASP, 4 runs (98 to 102 atoms): 468 to 942 s each on 16 vCPUs (AMD EPYC).", "r²SCAN response to a field in VASP, with no result: 127 s on 16 vCPUs (AMD EPYC)."]}